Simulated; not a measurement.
{"formula": "Gd3Ru2Ge3", "space_group": "Cmcm", "property": "altermagnetism and spin splitting", "method": {"name": "r²SCAN", "program": "dft", "known_error": "Its classing of a given order agreed with a second analysis for all 137 antiferromagnets in our tests, so it is as sure as the calculated order and structure."}, "notes": ["The remaining notes are on the crystal's structure and ground state.", "r²SCAN can choose the wrong magnetic order in a metal."], "caution": "The crystal's structure or ground state is in some doubt; see the notes after the results.", "structure": {"cell": {"a": 4.257, "b": 10.973, "c": 14.056}, "sites": [["Gd", "4c", 0, 0.1414, 0.25], ["Gd", "8f", 0, 0.4205, 0.1136], ["Ru", "8f", 0, 0.2848, 0.5811], ["Ge", "4c", 0, 0.8294, 0.25], ["Ge", "8f", 0, 0.1193, 0.0404]], "relaxed_in": "r²SCAN", "starting_structure": "a calculated one from the Open Quantum Materials Database"}, "values": {"is_altermagnet": false, "largest_spin_moment_within_a_sphere_μB": 7.12}, "ground_state": {"method": "r²SCAN", "program": "dft", "energy_above_hull_meV_per_atom": 14, "magnetic_order": "antiferromagnetic", "kind_of_order_is_decided_in_this_method": false}, "notes_on_the_results": {"notes": ["In the calculated order, spins are opposed in all of the Gd1–Gd2 pairs at 3.61 Å and in none of the Gd2–Gd2 pairs at 3.64 Å. An element's sites are numbered as they come in the structure. The real crystal's pattern can be another.", "It isn't an altermagnet, since a translation takes one spin's atoms to the other's, which makes the two spins' bands the same at every k-point. None of the orders that were searched is one.", "The remaining notes are on the crystal's structure and ground state.", "The magnetic order is undecided, since the lowest states are too close to rank with confidence."]}}